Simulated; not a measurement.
{"formula": "TlBaVSe4", "space_group": "P2_1/m", "property": "electric field gradients and quadrupole couplings", "method": {"name": "r²SCAN+rVV10", "program": "dft", "known_error": "In our tests on 74 crystals, 83 quadrupole couplings of various elements lay typically 10% from the measured ones, and within 25% four times in five, though small ones can be far off."}, "notes": ["The gradients are for atoms at rest. Vzz is the tensor's principal value of largest size. A coupling is the size of eQVzz/h, for the isotope's tabulated quadrupole moment Q (Stone, IAEA, INDC(NDS)-0833, 2021). A site's number counts its element's sites in the structure's order.", "Spin–orbit coupling is left out, which can move the gradients at and beside Tl. In our tests it moved some heavy elements' by next to nothing, and Bi's in Bi₂Se₃ by over half.", "We haven't compared a gradient at Tl with measurement, so the known error doesn't cover it.", "The remaining notes are on the crystal's structure and ground state.", "The gap in r²SCAN+rVV10 is typically 20 to 30% too narrow, by our tests."], "values": {"sites": {"Tl": {"Vzz_1e21_V_per_m2": 2.1, "asymmetry": 0.03}, "Ba": {"Vzz_1e21_V_per_m2": -5.76, "asymmetry": 0.73, "isotope": "137Ba", "quadrupole_coupling_size_MHz": 32.9, "highest_NQR_line_MHz": 17.8}, "V": {"Vzz_1e21_V_per_m2": -1.36, "asymmetry": 0.2, "Vzz_axis": "at 26° to its shortest bond (to Se)", "isotope": "51V", "quadrupole_coupling_size_MHz": 1.71, "highest_NQR_line_MHz": 0.365}, "Se1": {"Vzz_1e21_V_per_m2": 3.02, "asymmetry": 0.26}, "Se2": {"Vzz_1e21_V_per_m2": -2.12, "asymmetry": 0.04}, "Se3": {"Vzz_1e21_V_per_m2": 2.03, "asymmetry": 0.48}}}, "structure": {"cell": {"a": 6.894, "b": 6.95, "c": 9.234, "beta": 108.37}, "sites": [["Tl", "2e", 0.2006, 0.25, 0.4217], ["Ba", "2e", 0.2804, 0.25, 0.9679], ["V", "2e", 0.6833, 0.25, 0.7834], ["Se", "2e", 0.8412, 0.25, 0.043], ["Se", "2e", 0.9055, 0.25, 0.6494], ["Se", "4f", 0.4722, 0.5067, 0.7175]], "relaxed_in": "r²SCAN+rVV10", "starting_structure": "a calculated one from the Alexandria database"}, "ground_state": {"method": "r²SCAN+rVV10", "program": "dft", "energy_above_hull_meV_per_atom": 0, "magnetic_order": "none"}, "notes_on_the_results": {"notes": ["By Löwdin's projections, V's d orbitals hold 3.76 electrons, and dxy + dx²−y² − (dxz + dyz)/2 − dz² is −0.08, with z along the axis of Vzz. These counts move charge from anions to cations, so they compare only between sites with like neighbours, and to about 0.03 electron. A positive imbalance makes Vzz more positive, but uneven p orbitals, which aren't counted, often outweigh it."]}, "run_times": {"this_property": ["r²SCAN+rVV10 single point with electric field gradients (14 atoms, 96 k-points): 20 s on 16 vCPUs (Intel Xeon).", "r²SCAN+rVV10 single point (14 atoms, 96 k-points): 28 s on 16 vCPUs (Intel Xeon).", "Together these used 13 vCPU-minutes."]}}